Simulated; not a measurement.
{"formula": "Sc2Zr2N3", "space_group": "C2/m", "property": "optical response and colour of a metal", "method": {"name": "r²SCAN", "program": "dft", "known_error": "In our tests on 21 metals, its reflectance near 633 nm missed the measured one by 4 percentage points in the median, but by 19 to 28 in copper, TiN and AuAl₂, and in an earlier test by 38 in VN."}, "notes": ["The spectrum is that of independent particles, without local fields or spin–orbit coupling. The free electrons' damping isn't calculated, but taken as 0.1 eV. The transitions between bands are smeared by 0.1 eV, and their lifetimes, which would smooth peaks and dips, are left out.", "A reflectance is a flat surface's at normal incidence, and the colour is that of its mirror reflection in daylight. They and ε are means over polarisations. The film is free-standing and has that mean ε, and the sunlight is AM1.5G. The sphere is far smaller than the wavelength, and a value for a range is a mean over photon energy.", "The lowest plasmon is taken as the first energy at which ε₁ rises through zero with an ε₂ under 2, or under 5 if that zero is sharp. The strongest peak of energy loss can lie far higher. Over 8 eV ε₁ often grazes zero, so the plasmon can be many eV wide, and another zero could have counted. Its energy hasn't been tested against measurement."], "structure": {"cell": {"a": 10.711, "b": 3.237, "c": 5.571, "beta": 101.11}, "sites": [["Sc", "4i", 0.3734, 0, 0.1184], ["Zr", "4i", 0.1334, 0, 0.3643], ["N", "2a", 0, 0, 0], ["N", "4i", 0.2491, 0, 0.7554]], "relaxed_in": "r²SCAN", "starting_structure": "a calculated one from the Alexandria database"}, "values": {"unscreened_plasma_energy_of_free_electrons_eV": 3.04, "least_unscreened_plasma_energy_over_polarisations_eV": 2.84, "polarisation_of_plasmon_and_onset": "in the direction in which the crystal conducts best", "lowest_plasmon_eV": 14.24, "interband_onset_eV": null, "reflectance_percent": {"450 nm": 44, "550 nm": 45, "633 nm": 51, "650 nm": 51}, "permittivity_at_633_nm": {"ε1": -0.88, "ε2": 16}, "interband_ε2": {"0.5 eV": 45, "0.75 eV": 31, "1 eV": 21, "1.25 eV": 16, "1.5 eV": 16, "2 eV": 15, "3 eV": 7.8, "5 eV": 5.4}, "plasmonic_quality_−ε1/ε2_at_633_nm": 0.05, "colour_CIELAB": {"L*": 74, "a*": 4, "b*": 2, "C*": 4}, "sunlight_absorbed_by_an_opaque_piece_percent": 50, "daylight_through_a_10_nm_film_percent": 35, "width_of_hyperbolic_range_eV": 0.0, "absorption_of_a_small_sphere_in_water_um2_per_um3": {"400 to 700 nm": 22, "700 to 1350 nm": 7.2}, "mean_interband_ε2_from_800_to_2500_nm": 24}, "ground_state": {"method": "r²SCAN", "program": "dft", "energy_above_hull_meV_per_atom": 77, "magnetic_order": "none"}, "notes_on_the_results": {"notes": ["The free electrons' plasma energy is 3.04 eV (3.2 at 43° from c, 3.1 along b and 2.8 at 32° from a). The plasmon is given for light polarised in the direction in which the crystal conducts best. That polarisation's ε₁ first rises through zero at 1.29 eV, but with an ε₂ of 20 that is too damped to count as a plasmon. The lowest zero that is sharp, or has little loss, is the plasmon at 14.24 eV.", "For light polarised in the direction in which the crystal conducts best, the ε₂ of the transitions between bands is already over 1 at 0.3 eV, the lowest energy that is looked at, so no onset is given. A clear window, in which it stays under 1 just above the plasmon, is looked for only where the plasmon lies under 5 eV.", "At 633 nm, by axis, ε is −4.4 + 19i perpendicular to the ab plane, 0.54 + 11i along b and 1.3 + 18i along a. Depending on the polarisation, the reflectance runs from 43 to 57%, a contrast of 14 points.", "Between 0.5 and 5 eV, a small sphere of it in water absorbs with its most prominent peak at 3.16 eV, where its cross-section for each volume is 45 μm² per μm³ and ε is −1.1 + 5.0i for the polarisation that absorbs most. The sphere's plasmon needs ε₁ near −3.5 and a small ε₂.", "From 0.54 eV to 1.64 eV, ε₁ is negative for one polarisation and positive for another, and that is the widest of several such stretches. But to count as hyperbolic it has to be larger in size than ε₂ in both, and no such range is 0.05 eV wide. Within that stretch it comes nearest at 1.16 eV, where ε is −3.5 + 17i along b and 3.0 + 14i at 23° from a."]}, "run_times": {"this_property": ["r²SCAN single point with independent-particle optics (7 atoms, 640 k-points, 51 empty bands): 14 min on 4 vCPUs (AMD EPYC)."]}}